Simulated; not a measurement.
{"step": "SiH3Cl* → SiH2Cl* + H*", "covered_by": "PF3*, 3 in the cell, or 3.1 a nm²", "face": "CsCl-type RuSi(110)", "about": "Part of a network of reactions for the thermal atomic layer deposition of RuSi on itself. The slab was cut from the crystal at rev-vdW-DF2's lattice (a = 2.931 Å), and is 6.3 Å thick, with its lowest 50% of atoms held and Ru and Si outermost. In rev-vdW-DF2 it had the lowest surface energy of 8 endings of 5 low-index faces that aren't polar, each in its smallest cell, at chemical potentials midway between those of the film's equilibria with its two neighbouring solids. In rev-vdW-DF2's tests of this slab with Cl, CO and an adatom, a finer k-mesh than the energies' moved an energy of adsorption by up to 0.03 eV (1.5%), a wider cell (where the site was the same) by 0.02 eV (1.1%), and more held layers by 0.04 eV (2.2%), where the percentages are of those energies' mean size. The film is taken to be this form of the crystal, though it may grow in another, or be amorphous.", "method": "Plane-wave PAW DFT in our DFT code. rev-vdW-DF2 made the structures and vibrations, from starts that learned potentials proposed, and r²SCAN+rVV10, optB88-vdW and RPBE are single points on those structures. optB88-vdW is close kin to rev-vdW-DF2, so their agreement shows little. RPBE has no dispersion, so it binds large fragments too weakly, to the slab and to each other. A star marks what is adsorbed. Energies are electronic, with no zero-point energy unless they say so. PET-MAD ran with D3 dispersion. The slab is Ru32Si32, with its lowest 32 atoms held, in a cell of 0.97 nm² by 22.5 Å, with a dipole correction. Its k-mesh is 2×2 shifted for structures and 3×3 for energies, which are extrapolated from a Gaussian smearing of 0.2 eV. Each energy had a search for lower electronic states. rev-vdW-DF2's also tested for a magnet, and the other methods have spin only where it found one. In a bond or a structure the slab's atoms are marked (s) and the layer's (l), and z is from the slab's highest atom under the layer alone. Atoms count as bonded within 1.22 times the sum of their covalent radii plus 0.1 Å, and hollows of different stacking aren't told apart. Wavenumbers are with the slab held still, so by the reduced mass the stretch of a bond to one of its atoms is too low, by up to about half where that atom is much the lighter. The layer is held still too, so the stretch of a heavy atom's bond to one of its light atoms can be several times too low. The layer's copies are spectators, and whatever the equation names is added to them. Every structure has that same count, which stay whole on the slab but are arranged anew, and its energy is taken against the layer alone, as its own search arranged it, which needn't be the lowest way. What is added can squeeze the spectators into the rest of a small cell, which can cost more than on a wide face at this coverage. Only a metal atom that is added, bare or in a complex, may bond to spectators, and not if one of its ligands is their like. Any other bond to one counts as another species, and so as another step. Whether such a layer would form, or last at a process's temperature, isn't tested here. Each reactant and product is at its lowest found, in a cell of its own with the whole layer. But SiH3Cl* was sought by landing the free molecule, so a lower form may lie behind a barrier. A path may pass through such a form, and the values still count from the given one.", "the_layer_alone_in_rev-vdW-DF2": {"copies_by_their_bonds": {"P to 1 Ru": 3}}, "search": "The learned potential PET-MAD began 18 scans and 40 guesses with the bonds half made, tried tops in 48 further arrangements of the spectators, and refined the lowest. DFT tried 2 of its lowest paths, and a lower one may exist. Moves between sites, of the spectators too, are taken to be faster than the step.", "known_errors": ["Against 15 barriers of small molecules on Ru, Rh, Ir and NiAl, derived from measurements (three are those of functionals that match molecular beams, one of them RPBE), the mean absolute error was 0.41 eV (46% of the mean size) in rev-vdW-DF2, 0.50 (55%) in r²SCAN+rVV10, 0.35 (39%) in optB88-vdW and 0.16 (18%) in RPBE. On average rev-vdW-DF2 put the 7 from the gas 0.56 eV (77%) too low, the 5 splittings on the surface 0.29 eV (31%) too low and the 3 recombinations 0.28 eV (22%) too high. In rev-vdW-DF2, 29 differences between them of over 0.2 eV (0.87 on average) were 58% off, and 86% had the right sign. So rev-vdW-DF2 missed our pass mark (0.2 eV and 25%, with differences under 50% off and 85% right in sign). RPBE met it. Trends between faces are barely tested. No measured case had a halogen, a precursor or a large ligand, or was on Mo or a silicide.", "That check is of clean faces. Among spectators only two values were checked, water's binding among O on Ru and CO's barrier to burning among O on Rh (with 0.44 of a layer, against the measured 0.5), and the mean absolute error was 0.18 eV (20% of the mean size) in rev-vdW-DF2, 0.33 (37%) in r²SCAN+rVV10, 0.18 (21%) in optB88-vdW and 0.27 (30%) in RPBE. These are too few for a pass.", "A lower arrangement may exist. A fragment that is no step's reactant has seldom had such a start.", "Of 161 random states and tops on covered faces, a search twice as long from another seed found one lower by over 0.1 eV for 29 (18%), by 1.12 eV at most, and only a higher one for 25. It found one for 1 of the 2 that had none.", "In 14 random cases with no spin in the narrower cells, VASP's r²SCAN+rVV10 gave the saddles' heights over their two ends within 0.008 eV of this program's on average (1.0% of their mean size), and 0.04 eV at worst."], "outcome": "The top is a saddle that was converged on DFT's forces, with a negative curvature along its mode. DFT relaxations from its two sides gave the structures before and after it. Those could stop at 0.05 eV/Å, so either may be a shelf and no true minimum.", "top_above_the_reactants_eV": {"covered": {"rev-vdW-DF2": 0.25, "r²SCAN+rVV10": 0.25, "optB88-vdW": 0.25, "RPBE": 0.27, "range": "0.02 eV, 8% of their mean size (0.00 eV without RPBE)"}, "clean": {"rev-vdW-DF2": 0.33, "r²SCAN+rVV10": 0.42, "optB88-vdW": 0.33, "RPBE": 0.38}}, "top_above_the_free_molecule_eV": {"covered": {"rev-vdW-DF2": -1.08, "r²SCAN+rVV10": -1.22, "optB88-vdW": -0.94, "RPBE": -0.02, "range": "1.20 eV, 147% of their mean size (0.28 eV without RPBE)", "signs": "too near zero to tell"}, "clean": {"rev-vdW-DF2": -1.35, "r²SCAN+rVV10": -1.47, "optB88-vdW": -1.16, "RPBE": -0.55}}, "top_above_the_products_eV": {"covered": {"rev-vdW-DF2": 0.42, "r²SCAN+rVV10": 0.47, "optB88-vdW": 0.45, "RPBE": 0.39, "range": "0.08 eV, 18% of their mean size (0.05 eV without RPBE)"}, "clean": {"rev-vdW-DF2": 0.34, "r²SCAN+rVV10": 0.39, "optB88-vdW": 0.37, "RPBE": 0.37}}, "reaction_energy_eV": {"covered": {"rev-vdW-DF2": -0.18, "r²SCAN+rVV10": -0.22, "optB88-vdW": -0.21, "RPBE": -0.12, "range": "0.10 eV, 55% of their mean size (0.04 eV without RPBE)", "signs": "agree"}, "clean": {"rev-vdW-DF2": -0.01, "r²SCAN+rVV10": 0.03, "optB88-vdW": -0.04, "RPBE": 0.01}}, "rise_of_the_top_from_the_clean_face_eV": {"rev-vdW-DF2": 0.27, "r²SCAN+rVV10": 0.25, "optB88-vdW": 0.22, "RPBE": 0.52, "range": "0.30 eV, 95% of their mean size (0.05 eV without RPBE)", "signs": "agree"}, "entrance": "PET-MAD pressed the molecule through the layer onto the slab and lifted it off in several ways, and DFT relaxed only the highest point of the lowest one or two, with the height of its centre held and springs that keep its bonds from stretching far, which can raise it. A point whose layer then moved by over 0.8 Å is passed over, so the easiest way in may be lower. It lay 3.9 Å from the slab, and at -0.25 eV against the free molecule in rev-vdW-DF2. So no clear barrier over the gas was seen, but the potential may hide one further in. The layer moved by up to 0.3 Å in that relaxation, so a point further in may lie higher.", "rates": {"about": "By transition-state theory, at kT/h over the highest in free energy of the top and the two sides, with no tunnelling, diffusion or count of equivalent paths. Where two fragments meet, a constant is per site, and is to be multiplied by both coverages. The adsorbate's atoms vibrate harmonically on a rigid slab, with imaginary modes and those under 50 cm⁻¹ raised to that, which understates the entropy of what is loosely bound. They leave out the layer's own vibrations and the entropy of its arrangements.", "°C": [200, 300, 400], "forward": {"rev-vdW-DF2_zero_point_change_to_the_top_eV": -0.07, "rev-vdW-DF2_prefactor_over_the_top_at_300_°C_per_s": "1.0e+13", "log10_rate_constant_per_s": {"rev-vdW-DF2": [11.1, 11.4, 11.7], "r²SCAN+rVV10": [11.0, 11.4, 11.7], "optB88-vdW": [11.0, 11.4, 11.7], "RPBE": [10.8, 11.2, 11.5], "range": [0.3, 0.2, 0.2], "range_without_RPBE": [0.1, 0.0, 0.0]}}, "backward": {"rev-vdW-DF2_zero_point_change_to_the_top_eV": -0.05, "rev-vdW-DF2_prefactor_over_the_top_at_300_°C_per_s": "6.2e+12", "log10_rate_constant_per_s": {"rev-vdW-DF2": [8.8, 9.5, 10.0], "r²SCAN+rVV10": [8.4, 9.2, 9.7], "optB88-vdW": [8.5, 9.3, 9.8], "RPBE": [9.2, 9.8, 10.3], "range": [0.8, 0.6, 0.6], "range_without_RPBE": [0.4, 0.3, 0.3]}}, "from_the_gas": {"about": "Of an ideal gas that is trapped at every collision, and then either leaves or takes this step, on 15 sites a nm². It assumes a free way to where the path begins, which may be a ready hole in the layer, so the real chance may be orders of magnitude lower.", "collisions_per_site_and_s_at_10_Pa": [9900.0, 9000.0, 8300.0], "log10_chance_per_collision_if_the_way_in_is_free": {"rev-vdW-DF2": [0.0, 0.0, 0.0], "r²SCAN+rVV10": [0.0, 0.0, 0.0], "optB88-vdW": [0.0, 0.0, 0.0], "RPBE": [-3.2, -3.2, -3.2], "range": [3.2, 3.2, 3.2], "range_without_RPBE": [0.0, 0.0, 0.0]}}}, "in_rev-vdW-DF2": {"apart": {"SiH3Cl*": "Si to 2 Ru and 1 Si; H to 1 Ru (×2)", "H*": "H to 1 Ru", "SiH2Cl*": "Si to 2 Ru and 1 Si; H to 1 Ru"}, "along_the_path": {"before": {"eV_against_the_top_on_the_structures_mesh": -0.24, "parting_Si1–H2_Å": 1.85, "bonded": "Si to 2 Ru and 1 Si; H to 1 Ru (×2)"}, "top": {"eV_against_the_top_on_the_structures_mesh": 0.0, "parting_Si1–H2_Å": 3.24, "bonded": "Si to 2 Ru and 1 Si; H to 1 Ru and 1 Si; H to 1 Ru"}, "after": {"eV_against_the_top_on_the_structures_mesh": -0.37, "parting_Si1–H2_Å": 4.04, "bonded": "Si to 2 Ru and 1 Si; H to 1 Ru (×2)"}}, "at_the_top": {"bonds_to_the_slab_Å": {"Si1–Ru(s)": [2.37, 2.61], "Si1–Si(s)": [2.88], "H2–Ru(s)": [1.8], "H2–Si(s)": [1.81], "H4–Ru(s)": [1.75]}, "own_bonds_Å": {"Si1–H3": 1.49, "Si1–H4": 1.68, "Si1–Cl5": 2.09}, "bader_charge_e": -0.21, "bader_charges_e": {"Si1": 1.93, "H2": -0.32, "H3": -0.62, "H4": -0.48, "Cl5": -0.72}, "work_function_eV": {"the_layer_alone": 5.3, "with_it": 5.33}, "wavenumbers_cm-1": "439i 66 79 129 191 297 425 500 619 641 795 1251 1280 1510 2149", "to_the_nearest_spectators_Å": ["H4–F(l) 2.58", "H3–F(l) 2.68", "Cl5–P(l) 3.76"], "structure_Å": "Si1 0.00 0.00 1.91; H2 2.44 1.89 0.92; H3 -1.04 0.64 2.77; H4 -0.81 -1.45 1.66; Cl5 1.42 -0.62 3.31; Si(s) -1.65 1.07 -0.19; Ru(s) -0.77 -1.49 -0.09; Ru(s) 0.81 0.90 -0.13; Si(s) 3.50 0.92 -0.17; Ru(s) 2.52 3.24 -0.27; F(l) -2.50 -2.74 3.12; F(l) -3.27 2.10 2.96; P(l) 2.70 -3.97 2.20"}}, "doubts": ["Some of these results are doubtful; see the notes after them."], "notes_on_the_results": {"doubts": ["On PET-MAD 13 of 56 starts of SiH3Cl* broke up, so it may split where it reaches the slab, as most of those starts put it in a ready hole in the layer. Its state is only the lowest that stayed whole.", "In rev-vdW-DF2 1 of 2 starts of SiH3Cl* on the clean face didn't stay as they were. The lowest of those became SiH2Cl* + H*, 0.56 eV above the given state, which may be short-lived.", "On PET-MAD 25 of 40 starts of SiH3Cl* on the clean face broke up, so it may split as it lands. Its state is only the lowest that stayed whole."]}, "run_times": ["a search for a fragment's layers with the learned potential PET-MAD (96 atoms): 1,677 s on 16 vCPUs (AMD EPYC).", "anneals by molecular dynamics, and relaxations with a learned potential, and not DFT (76 atoms): 158 s on one shared H100.", "relaxations with a learned potential, and not DFT (76 atoms): 2 s on one shared H100.", "rev-vdW-DF2 relaxation of a slab in our DFT code, 5 runs (76 atoms): 56 to 110 s each on 16 vCPUs (AMD EPYC).", "rev-vdW-DF2 single point on a slab in our DFT code, with a search for lower electronic states, 3 runs (76 to 81 atoms): 17 to 224 s each on 16 vCPUs (AMD EPYC).", "a search for a fragment's poses with the learned potential PET-MAD (69 atoms): 256 s on 16 vCPUs (AMD EPYC).", "a search for a step's saddles with the learned potential PET-MAD, 2 runs (69 to 81 atoms): 638 to 1,192 s each on 16 vCPUs (AMD EPYC).", "a search for a fragment's poses among spectators with the learned potential PET-MAD (81 atoms): 409 s on 16 vCPUs (AMD EPYC).", "rev-vdW-DF2 search for a saddle and its ends in our DFT code, with the learned potential PET-MAD choosing the steps (81 atoms): 1,289 s on 16 vCPUs (Intel Xeon).", "r²SCAN+rVV10 single point on a slab in our DFT code, with a search for lower electronic states, 2 runs (76 to 81 atoms): 149 to 152 s each on 16 vCPUs (AMD EPYC, Intel Xeon).", "optB88-vdW single point on a slab in our DFT code, with a search for lower electronic states, 2 runs (76 to 81 atoms): 107 to 138 s each on 16 vCPUs (Intel Xeon).", "RPBE single point on a slab in our DFT code, with a search for lower electronic states, 2 runs (76 to 81 atoms): 33 to 95 s each on 16 vCPUs (AMD EPYC, Intel Xeon).", "rev-vdW-DF2 force constants of an adsorbate by finite differences in our DFT code (81 atoms): 260 s on 16 vCPUs (AMD EPYC)."]}